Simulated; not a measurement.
{"formula": "Ba2ZnIn3Sn4", "space_group": "P-4m2", "property": "Mössbauer parameters", "of": {"nucleus": "119Sn"}, "method": {"name": "r²SCAN", "program": "dft", "known_error": "In our tests its isomer shifts missed 27 measured ones by 0.12 mm/s on average, and its splittings were typically a quarter off, and too large for tin(II)."}, "notes": ["The parameters are for atoms at rest. Velocities are for the γ ray of 23.87 keV. The splitting has the sign of eQVzz, for the excited level's tabulated quadrupole moment Q of −132 mb (Stone, IAEA, INDC(NDS)-0833, 2021). A site's number counts its element's sites in the structure's order.", "The isomer shift is against CaSnO₃ or SnO₂, from the density at the nucleus by a straight line that is fitted to the measured shifts of 27 sites. How well it ranks similar crystals hasn't been tested.", "Spin–orbit coupling is left out, which can move the gradients at and beside In and Sn. In our tests it moved some heavy elements' by next to nothing, and Bi's in Bi₂Se₃ by over half.", "The remaining notes are on the crystal's structure and ground state.", "r²SCAN puts grey tin, the reference for Sn, about 0.1 eV per atom too far below white tin, the metal (against the real difference in Mehl et al., arXiv:2010.07168). So a metal's formation energy can be about 0.1 eV too high for each Sn atom, as our fit to measured intermetallics also finds, with a wide scatter. That changes its energy above the hull only where elemental Sn is a competing phase."], "structure": {"cell": {"a": 5.245, "c": 11.028}, "sites": [["Ba", "2g", 0, 0.5, 0.2441], ["Zn", "1a", 0, 0, 0], ["In", "1b", 0.5, 0.5, 0], ["In", "2g", 0, 0.5, 0.6262], ["Sn", "1c", 0.5, 0.5, 0.5], ["Sn", "1d", 0, 0, 0.5], ["Sn", "2g", 0, 0.5, 0.8834]], "relaxed_in": "r²SCAN", "starting_structure": "a calculated one from the Alexandria database"}, "values": {"sites": {"Sn1": {"isomer_shift_mm_per_s": 2.44, "quadrupole_splitting_mm_per_s": 1.27, "Vzz_1e21_V_per_m2": -15.3, "asymmetry": 0, "Vzz_axis": "along c"}, "Sn2": {"isomer_shift_mm_per_s": 2.44, "quadrupole_splitting_mm_per_s": 1.28, "Vzz_1e21_V_per_m2": -15.5, "asymmetry": 0, "Vzz_axis": "along c"}, "Sn3": {"isomer_shift_mm_per_s": 1.95, "quadrupole_splitting_mm_per_s": 0.31, "Vzz_1e21_V_per_m2": -3.4, "asymmetry": 0.78, "Vzz_axis": "at right angles to c"}}, "mean_isomer_shift_mm_per_s": 2.2}, "ground_state": {"method": "r²SCAN", "program": "dft", "energy_above_hull_meV_per_atom": 41, "magnetic_order": "none"}, "notes_on_the_results": {"notes": ["At Sn3, a coarser mesh of k-points changes the quadrupole splitting by 0.02 mm/s.", "By Löwdin's projections, Sn1's valence shell holds 1.44 s and 2.61 p electrons, of which the p orbital along the axis of Vzz holds 1.01 electrons, and the two across it 0.80 each on average; Sn2's valence shell holds 1.45 s and 2.61 p electrons, of which the p orbital along the axis of Vzz holds 1.01 electrons, and the two across it 0.80 each on average; Sn3's valence shell holds 1.37 s and 3.09 p electrons, of which the p orbital along the axis of Vzz holds 1.20 electrons, and the two across it 0.94 each on average. These counts move charge from anions to cations, so they compare only between sites with like neighbours, and to about 0.03 electron. In our tests such counts followed large changes of a gradient, but not always those of about 10%. In a few test crystals an s electron was worth about +3.6 mm/s of shift, and a p electron −0.4."]}, "run_times": {"this_property": ["r²SCAN single point with electric field gradients (10 atoms, 1,280 k-points): 26 s on 16 vCPUs (AMD EPYC).", "r²SCAN single point with electric field gradients (10 atoms, 576 k-points): 51 s on 4 vCPUs (AMD EPYC).", "r²SCAN single point (10 atoms, 294 k-points): 44 s on 4 vCPUs (AMD EPYC).", "Together these used 13 vCPU-minutes."]}}